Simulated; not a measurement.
{"formula": "Ba5P2O", "space_group": "Pnma", "property": "relaxed structure and formation energy", "method": {"name": "r²SCAN+rVV10", "program": "dft", "known_error": "On compounds with a large volume per atom in our tests, it missed measured formation enthalpies by 0.06 eV per atom and volumes by 1.7% on average. Its competing phases and elements may have used any of our builds. Put on one zero, their energies agreed within 0.13 meV per atom in nine of ten, but about one magnetic run in fifty ended in another state."}, "notes": ["A label such as Ba1 counts that element's sites, in the structure's order.", "The formation energy is relative to bcc Ba, black P (measured enthalpies usually start from red P or else from white P, which lies higher) and O₂ molecules.", "Our list of phases has no other structure of this formula, so none was compared.", "r²SCAN+rVV10 can choose the wrong magnetic order, or give one to a crystal that really has none."], "structure": {"cell": {"a": 14.603, "b": 4.997, "c": 16.41}, "sites": [["Ba", "4c", 0.0133, 0.25, 0.1543], ["Ba", "4c", 0.2031, 0.25, 0.9621], ["Ba", "4c", 0.2447, 0.25, 0.2785], ["Ba", "4c", 0.2582, 0.25, 0.6218], ["Ba", "4c", 0.4833, 0.25, 0.8938], ["P", "4c", 0.1156, 0.25, 0.7737], ["P", "4c", 0.1431, 0.25, 0.456], ["O", "4c", 0.1854, 0.25, 0.124]], "relaxed_in": "r²SCAN+rVV10", "before_relaxation": {"source": "a calculated one from the Alexandria database", "space_group": "Pnma", "cell": {"a": 14.737, "b": 5.058, "c": 16.625}, "sites": [["Ba", "4c", 0.0127, 0.25, 0.155], ["Ba", "4c", 0.1965, 0.25, 0.9599], ["Ba", "4c", 0.2467, 0.25, 0.28], ["Ba", "4c", 0.2545, 0.25, 0.6183], ["Ba", "4c", 0.481, 0.25, 0.8961], ["P", "4c", 0.1128, 0.25, 0.7718], ["P", "4c", 0.1426, 0.25, 0.454], ["O", "4c", 0.1855, 0.25, 0.1262]]}}, "values": {"formation_energy_eV_per_atom": -1.453, "energy_above_hull_meV_per_atom": 53, "cohesive_energy_eV_per_atom": 4.09, "band_gap_eV": 0.16, "gap_is_direct": false, "least_direct_gap_eV": 0.2, "density_g_per_cm3": 4.24, "volume_Å3_per_atom": 37.42, "magnetic_order": "antiferromagnetic", "kind_of_order_is_decided_in_this_method": true, "net_moment_μB_per_formula_unit": 0.0, "dimensions_of_bonding": 3, "is_polar": false, "nearest_neighbours_Å": {"Ba–O": 2.56, "Ba–P": 3.2}, "neighbours": {"Ba1": "1 O at 2.56 Å and 2 P at 3.34 Å [BaOP₂, with angles of 97 and 128°]", "Ba2 and Ba3": "1 O at 2.67 to 2.68 Å and 3 P at 3.23 to 3.36 Å [BaOP₃, with angles of 95 to 152°]", "Ba4": "2 O at 2.63 Å (143° apart) and 2 P at 3.20 and 3.25 Å [BaO₂P₂, with angles of 100, 101, 108 and 143°]", "Ba5": "4 P (2 at 3.27, 1 at 3.36 and 1 at 3.39 Å) [BaP₄, with angles of 99, 100, 102 and 125°]", "P1 and P2": "7 Ba at 3.20 to 3.39 Å", "O": "5 Ba at 2.56 to 2.68 Å"}, "shortest_distances_of_other_pairs_Å": {"Ba–Ba": 3.59}, "lowest_mixture_of_other_formulas": [{"formula": "Ba4P2O", "space_group": "Cmce", "share_of_atoms": 0.875, "formation_energy_eV_per_atom": -1.722, "structure_is_from": "the Materials Project"}, {"formula": "Ba", "share_of_atoms": 0.125}], "energy_above_that_mixture_meV_per_atom": 53}, "notes_on_the_results": {"notes": ["DFT reaches this structure both by itself and after a learned potential has taken the relaxation's first steps. No distortion of lower symmetry was looked for, except any that an order of spins or orbitals brings, so the crystal may be unstable against one.", "The hull is built from a list of measured and predicted phases of these elements, in the same method. Most of those were relaxed by a learned potential and then loosely by DFT, which in a few left the potential's cell as it was. Unlike the crystal, the competing phases and elements weren't searched for opposed orders of spins that no one atom holds, which could lower some of them.", "Through its 2 to 4 P and 0 to 2 O, each Ba shares edges with 1 to 5 Ba, and corners with 10 to 16 Ba (Ba–O/P–Ba 84 to 167°).", "Each spin is spread over several atoms or lies between them. The spin density's absolute value adds up to 1.52 μB per formula unit, and the moments within atomic spheres, without their signs, to 0.17. The state that counts as parallel spins has a net moment of 1.82 μB per formula unit.", "The band gap is indirect, from a point near k = (0, 0.1, 0.45) to Γ. At their nearest, the two edges' k-points lie 0.22 Å⁻¹ apart. The least direct gap lies at Γ. Here k is in the reciprocal axes of the conventional cell.", "Another opposed order of its spins, which wasn't relaxed, may lie as low, and would have somewhat different moments and bands."]}, "run_times": {"relaxation_and_ground_state": ["The learned potential PET-MAD, first guess at the structure, which DFT may not use (32 atoms): 14 s on 4 vCPUs (AMD EPYC).", "r²SCAN+rVV10 single point, 16 runs: from 8 s (32 atoms, 8 k-points, spin-polarised) to 78 s (64 atoms, 24 k-points, spin-polarised, light settings) on 16 vCPUs, summing to 9.4 min.", "r²SCAN+rVV10 relaxation, 5 runs (32 atoms): from 33 s (90 k-points, spin-polarised, 2 steps) to 4.0 min (40 k-points, spin-polarised, 8 steps) on 16 vCPUs, summing to 7.0 min.", "r²SCAN+rVV10 single point, 29 runs (spin-polarised): from 22 s (32 atoms, 20 k-points, light settings) to 6.3 min (64 atoms, 10 k-points, light settings) on 16 vCPUs (Intel Xeon), summing to 48 min.", "r²SCAN+rVV10 relaxation, 2 runs (32 atoms, spin-polarised): 2.6 min (90 k-points, 2 steps) and 4.9 min (40 k-points, 8 steps) on 16 vCPUs (Intel Xeon).", "r²SCAN+rVV10 single point with band energies, 4 runs (32 atoms, 90 k-points, spin-polarised): from 2.3 min (bands at 10 k-points) to 6.6 min (bands at 26 k-points) on 16 vCPUs (Intel Xeon), summing to 17 min.", "Together these used 24 vCPU-hours."]}}